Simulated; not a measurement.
{"formula": "CaSnSiO5", "space_group": "C2/c", "property": "Raman spectrum", "method": {"name": "harmonic modes at Γ, from force constants, Born charges and Raman tensors by perturbation theory in r²SCAN, with Placzek's formula for a powder's areas at 532 nm and 300 K, off resonance", "program": "The DFT code, with our own scripts for the modes, their symmetries and their areas", "known_error": "In our tests on 40 insulators, half of 110 measured Raman lines were met within 1.4%, and nine in ten within 7%; the line of largest area was the one that is measured strongest in 8 of 10 crystals (whose spectra we took from memory), and no efficiency was set against a measured one."}, "notes": ["Strongest means of largest area. Widths aren't calculated, and a narrow line may stand taller.", "Only a few kinds of bond are examined in naming a mode's motion, so it may also stretch others.", "Wavevectors q are in the reciprocal axes of the conventional cell.", "The values leave out spin–orbit coupling.", "The remaining notes are on the crystal's structure and ground state.", "The gap in r²SCAN is typically 20 to 30% too narrow, by our tests."], "caution": "Some of these results are doubtful; see the notes after them.", "values": {"lines_allowed_by_symmetry": 21, "strongest_line_cm-1": 319, "strongest_line_percent_of_area": 26, "strongest_line_efficiency_1e-9_per_cm_per_sr": 45, "total_efficiency_1e-9_per_cm_per_sr": 180, "lines": [{"frequency_cm-1": 17, "symmetry": "Bg", "area_percent_of_strongest": null, "kinetic_energy_and_motion": "Ca 81%, O 18%"}, {"frequency_cm-1": 136, "symmetry": "Bg", "area_percent_of_strongest": 7, "kinetic_energy_and_motion": "O 69%, Ca 16%"}, {"frequency_cm-1": 167, "symmetry": "Ag", "area_percent_of_strongest": 37, "kinetic_energy_and_motion": "O 61%, Ca 26%"}, {"frequency_cm-1": 173, "symmetry": "Bg", "area_percent_of_strongest": 12, "kinetic_energy_and_motion": "O 87%; turns SiO₄ groups"}, {"frequency_cm-1": 216, "symmetry": "Bg", "area_percent_of_strongest": 1, "kinetic_energy_and_motion": "Ca 81%, O 17%"}, {"frequency_cm-1": 285, "symmetry": "Bg", "area_percent_of_strongest": 2, "kinetic_energy_and_motion": "O 74%, Si 25%"}, {"frequency_cm-1": 294, "symmetry": "Ag", "area_percent_of_strongest": 7, "kinetic_energy_and_motion": "Ca 64%, O 35%"}, {"frequency_cm-1": 298, "symmetry": "Bg", "area_percent_of_strongest": 3, "kinetic_energy_and_motion": "O 70%, Si 25%; shifts SiO₄ groups"}, {"frequency_cm-1": 319, "symmetry": "Ag", "area_percent_of_strongest": 100, "kinetic_energy_and_motion": "O 81%, Si 17%"}, {"frequency_cm-1": 341, "symmetry": "Bg", "area_percent_of_strongest": 2, "kinetic_energy_and_motion": "O 92%; turns SiO₄ groups"}, {"frequency_cm-1": 357, "symmetry": "Ag", "area_percent_of_strongest": 53, "kinetic_energy_and_motion": "O 100%; bends SiO₄ groups"}, {"frequency_cm-1": 441, "symmetry": "Ag", "area_percent_of_strongest": 25, "kinetic_energy_and_motion": "O 96%; bends SiO₄ groups"}, {"frequency_cm-1": 509, "symmetry": "Ag", "area_percent_of_strongest": 19, "kinetic_energy_and_motion": "O 89%"}, {"frequency_cm-1": 535, "symmetry": "Bg", "area_percent_of_strongest": "<1", "kinetic_energy_and_motion": "O 79%, Si 20%; bends SiO₄ groups"}, {"frequency_cm-1": 548, "symmetry": "Bg", "area_percent_of_strongest": "<1", "kinetic_energy_and_motion": "O 78%, Si 21%; bends SiO₄ groups"}, {"frequency_cm-1": 568, "symmetry": "Ag", "area_percent_of_strongest": 99, "kinetic_energy_and_motion": "O 81%, Si 16%; bends SiO₄ groups"}, {"frequency_cm-1": 733, "symmetry": "Bg", "area_percent_of_strongest": 1, "kinetic_energy_and_motion": "O 90%; stretches Sn–O"}, {"frequency_cm-1": 857, "symmetry": "Bg", "area_percent_of_strongest": 8, "kinetic_energy_and_motion": "O 59%, Si 41%; stretches Si–O antisymmetrically"}, {"frequency_cm-1": 868, "symmetry": "Ag", "area_percent_of_strongest": 4, "kinetic_energy_and_motion": "O 84%, Si 16%; stretches Si–O"}, {"frequency_cm-1": 896, "symmetry": "Ag", "area_percent_of_strongest": 6, "kinetic_energy_and_motion": "O 73%, Si 27%; stretches Si–O"}, {"frequency_cm-1": 958, "symmetry": "Bg", "area_percent_of_strongest": 4, "kinetic_energy_and_motion": "O 68%, Si 32%; stretches Si–O antisymmetrically"}], "optical_modes_by_where_symmetry_allows_them": {"Raman": "9Ag + 12Bg", "infrared": "11Au + 13Bu"}, "mean_electronic_permittivity": 3.21}, "structure": {"cell": {"a": 6.696, "b": 8.902, "c": 7.172, "beta": 113.5}, "sites": [["Ca", "4e", 0, 0.3369, 0.25], ["Sn", "4a", 0, 0, 0], ["Si", "4e", 0, 0.6813, 0.25], ["O", "4e", 0, 0.0876, 0.25], ["O", "8f", 0.1093, 0.2131, 0.628], ["O", "8f", 0.1752, 0.4334, 0.9123]], "relaxed_in": "r²SCAN", "starting_structure": "a measured one from the Crystallography Open Database"}, "ground_state": {"method": "r²SCAN", "program": "dft", "energy_above_hull_meV_per_atom": 0, "magnetic_order": "none"}, "notes_on_the_results": {"notes": ["Its lines under 50 cm⁻¹ aren't counted among the strongest, in the shares or in the efficiencies. They lie close to the laser's own line, and their areas go nearly as the inverse square of an unsure frequency. As calculated, and in percent of the strongest line above 50 cm⁻¹, the area is 143 at 17 cm⁻¹.", "The line at 568 cm⁻¹ is 99% as strong as the strongest, so a small error could make them change places.", "In the vibration at 319 cm⁻¹, with the largest move of an atom taken as 0.1 Å, the first-order changes of length include +0.01 to +0.03 Å for Sn–O (1.96 to 2.11 Å long, and changing most at 2.11) and −0.06 to 0.00 Å for Ca–O (2.22 to 2.45 Å long, and changing most at 2.41).", "For the three strongest lines above 50 cm⁻¹, the sites with at least 15% of the kinetic energy are: O3 (58%), O2 (21%) and Si (17%) in the Ag line at 319 cm⁻¹; O1 (29%), O2 (28%), O3 (23%) and Si (16%) in the Ag line at 568 cm⁻¹; O3 (60%) and O2 (38%) in the Ag line at 357 cm⁻¹. An element's sites are numbered in the structure's order.", "The lowest frequency is too near zero to tell whether the crystal would distort, since for such a vibration a real one under 20 cm⁻¹ can't be told from an imaginary one.", "Its harmonic spectrum, by frozen waves, has a mode of 24i cm⁻¹ at q = (0, 1/2, 0), so the crystal may distort at 0 K, and all of this is for the undistorted structure."]}, "run_times": {"this_property": ["r²SCAN DFPT Γ-point phonons, permittivity and Born charges with their ground state (16 atoms, 48 k-points, further k-points of its own for the field's response): 27 s on 16 vCPUs (AMD EPYC).", "r²SCAN DFPT Raman tensors and χ⁽²⁾ with their ground state (16 atoms, 3×3×3 k-mesh, 100-point k-mesh for the density and further k-points of its own for the field's response): 66 s on 16 vCPUs (AMD EPYC).", "Together these used 25 vCPU-minutes."]}}